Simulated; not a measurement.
{"formula": "Ca8AuSb5", "space_group": "I-4", "property": "Mössbauer parameters", "of": {"nucleus": "197Au"}, "method": {"name": "r²SCAN+rVV10", "program": "dft", "known_error": "Those of linear gold(I) were 11 to 38% too small, and those of square-planar gold(III) up to 1.9 mm/s off, most of all where the measured one is near zero."}, "notes": ["Spin–orbit coupling is left out, which can move the gradients at and beside Au and Sb. In our tests it moved some heavy elements' by next to nothing, and Bi's in Bi₂Se₃ by over half.", "The line was fitted to shifts from −1.47 to +2.45 mm/s, so one outside that range may be further off.", "The remaining notes are on the crystal's structure and ground state.", "Without spin–orbit coupling, a narrow gap in r²SCAN+rVV10 of a compound of Sb, Te, Hg or Tl can be too wide as well as too narrow.", "With spin–orbit coupling a gap in r²SCAN+rVV10 is usually too narrow, so it needn't be nearer the real one than the gap without."], "structure": {"cell": {"a": 9.39, "c": 9.395}, "sites": [["Ca", "8g", 0.0724, 0.329, 0.9525], ["Ca", "8g", 0.077, 0.1813, 0.3133], ["Au", "2a", 0, 0, 0], ["Sb", "2c", 0, 0.5, 0.25], ["Sb", "8g", 0.1317, 0.2506, 0.6328]], "relaxed_in": "r²SCAN+rVV10", "starting_structure": "a guess, made by putting other elements into another crystal's structure, and relaxing or resizing it with learned potentials"}, "values": {"sites": {"Au": {"isomer_shift_mm_per_s": null, "quadrupole_splitting_mm_per_s": -0.45, "Vzz_1e21_V_per_m2": -4.22, "asymmetry": 0, "Vzz_axis": "along c"}}}, "ground_state": {"method": "r²SCAN+rVV10", "program": "dft", "energy_above_hull_meV_per_atom": 22, "magnetic_order": "none"}, "notes_on_the_results": {"notes": ["The parameters are for atoms at rest. Velocities are for the γ ray of 77.3 keV. The splitting has the sign of eQVzz, for the ground level's tabulated quadrupole moment Q of +547 mb (Stone, IAEA, INDC(NDS)-0833, 2021).", "At Au the isomer shift comes out as +7.68 mm/s.", "By Löwdin's projections in the DFT code, Au's d orbitals hold 9.80 electrons, and dxy + dx²−y² − (dxz + dyz)/2 − dz² is −0.01, with z along the axis of Vzz. These counts move charge from anions to cations, so they compare only between sites with like neighbours, and to about 0.03 electron. A positive imbalance makes Vzz more positive, but uneven p orbitals, which aren't counted, often outweigh it.", "The isomer shift is against a source in Pt, from the density at the nucleus by a straight line that is fitted to the measured shifts of 12 sites. It misses those by nearly a fifth of their range, so the shift isn't given as a value."]}, "run_times": {"this_property": ["r²SCAN+rVV10 single point with electric field gradients (14 atoms, 96 k-points): 56 s on 4 vCPUs (Intel Xeon).", "r²SCAN+rVV10 single point (14 atoms, 96 k-points): 53 s on 4 vCPUs (AMD EPYC).", "Together these used 7.3 vCPU-minutes."]}}